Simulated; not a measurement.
{"fragment": "CH3OH", "formula": "CH4O", "face": "Ir(100)", "about": "Part of a network of reactions for the thermal atomic layer deposition of Ir on itself. The slab was cut from the crystal at rev-vdW-DF2's lattice (a = 3.859 Å), and is 7.7 Å thick, with its lowest 60% of atoms held. In rev-vdW-DF2 its surface energy is 22% above that of the lowest face that was tried, (111). In rev-vdW-DF2's tests of this slab with Cl, CO and an adatom, a finer k-mesh than the energies' moved an energy of adsorption by up to 0.009 eV (0.5%), a wider cell (where the site was the same) by 0.02 eV (0.9%), and more held layers by 0.06 eV (3.3%), where the percentages are of those energies' mean size. This face is as it was cut. A real clean Ir(100) takes on a denser, nearly hexagonal top layer, which many adsorbates undo, and which wasn't calculated.", "method": "Plane-wave PAW DFT. rev-vdW-DF2 made the structures and vibrations, from starts that learned potentials proposed, and r²SCAN+rVV10, optB88-vdW and RPBE are single points on those structures. optB88-vdW is close kin to rev-vdW-DF2, so their agreement shows little, and RPBE has no dispersion, so it binds large fragments too weakly. A star marks what is adsorbed. Each fragment is alone in its cell on a clean face, where a film that grows is crowded and rough. Energies are electronic, with no zero-point energy unless they say so. The slab is Ir80, with its lowest 48 atoms held, in a cell of 1.19 nm² by 25 Å, with a dipole correction. Its k-mesh is 2×2 shifted for structures and 3×3 shifted for energies, which are extrapolated from a Gaussian smearing of 0.2 eV. Each energy had a search for lower electronic states. rev-vdW-DF2's also tested for a magnet, and the other methods have spin only where it found one. Free molecules and solids were relaxed in rev-vdW-DF2 too, in cells and meshes of their own, and each method has one cutoff for them and the slab. Atoms count as bonded within 1.22 times the sum of their covalent radii plus 0.1 Å, and hollows of different stacking aren't told apart. Wavenumbers are with the slab held still, so by the reduced mass the stretch of a bond to one of its atoms is too low, by up to about half where that atom is much the lighter.", "search": "The learned potential PET-MAD relaxed 40 starts, which were made by docking it at random sites. It then tried 16 changes to the lowest. Another learned potential relaxed 96 more starts. DFT relaxed 4 of the proposed structures.", "known_errors": ["Against 9 binding energies of H, O and small molecules on Ru, Rh and Ir, derived from measurements, the mean absolute error was 0.33 eV (29% of the mean size) in rev-vdW-DF2, 0.49 (43%) in r²SCAN+rVV10, 0.33 (29%) in optB88-vdW and 0.29 (25%) in RPBE. In rev-vdW-DF2, all of them were too strong. RPBE's error is mostly that of NH₃ and two alkanes, which it binds too weakly or not at all. In rev-vdW-DF2, 7 differences between them of over 0.2 eV (0.61 on average) were 25% off, and 100% had the right sign. So rev-vdW-DF2 missed our pass mark (0.2 eV and 25%, with differences under 50% off and 85% right in sign). Trends between faces are barely tested. No measured case had a halogen, a precursor or a large ligand, or was on Mo or a compound.", "A random 75 early fragments were searched again, about three times as hard and from another seed. In rev-vdW-DF2 that found a state over 0.1 eV lower (3% of a mean formation energy) in 6 of them, by at most 0.8 eV. The larger ones among them had had about 50 to 65 starts on PET-MAD, where later ones have 112."], "adsorption_energy_eV": {"reaction": "CH3OH(g) → CH3OH*", "rev-vdW-DF2": -0.76, "r²SCAN+rVV10": -0.93, "optB88-vdW": -0.78, "RPBE": -0.13, "range": "0.80 eV, 123% of their mean size (0.17 eV without RPBE)", "signs": "agree"}, "formation_energy_eV": {"reaction": "CH4(g) + H2O(g) → CH3OH* + H2(g)", "rev-vdW-DF2": 0.42, "r²SCAN+rVV10": 0.35, "optB88-vdW": 0.37, "RPBE": 1.16, "range": "0.81 eV, 141% of their mean size (0.07 eV without RPBE)", "signs": "agree"}, "desorption": {"about": "Whole, by detailed balance with an ideal gas, assuming that every collision sticks with no barrier, on 15 sites a nm². It may react sooner. The adsorbate's atoms vibrate harmonically on a rigid slab, with imaginary modes and those under 50 cm⁻¹ raised to that, which understates the entropy of what is loosely bound.", "°C": [200, 300, 400], "rev-vdW-DF2_zero_point_change_on_adsorbing_eV": 0.05, "free_energy_of_adsorption_at_10_Pa_eV": {"rev-vdW-DF2": [0.44, 0.67, 0.9], "r²SCAN+rVV10": [0.26, 0.5, 0.73], "optB88-vdW": [0.41, 0.65, 0.88]}, "log10_rate_constant_per_s": {"rev-vdW-DF2": [8.8, 10.0, 10.8], "r²SCAN+rVV10": [6.9, 8.5, 9.5], "optB88-vdW": [8.5, 9.8, 10.6], "range": [1.9, 1.5, 1.3]}, "unbound_at_this_structure_or_too_weakly_bound_for_a_rate_in": ["RPBE"]}, "in_rev-vdW-DF2": {"bonded": "O to 1 Ir", "bonds_to_the_slab_Å": {"O5–Ir(s)": [2.22]}, "own_bonds_Å": {"C1–H2": 1.09, "C1–H3": 1.1, "C1–H4": 1.1, "C1–O5": 1.45, "O5–H6": 0.98}, "bader_charge_e": 0.1, "bader_charges_e": {"C1": 0.43, "H2": 0.06, "H3": 0.04, "H4": 0.04, "O5": -1.02, "H6": 0.57}, "work_function_eV": {"clean": 5.81, "with_it": 5.02}, "d_band_centre_of_the_bonded_atoms_when_clean_eV": -2.02, "largest_move_of_a_slab_atom_Å": 0.08, "wavenumbers_cm-1": "50 69 95 179 191 284 551 941 1045 1125 1290 1406 1424 1433 2923 3011 3061 3503", "structure_Å": "C1 0.00 0.00 3.11; H2 -1.08 0.02 2.96; H3 0.25 0.22 4.16; H4 0.40 -0.98 2.81; O5 0.55 1.06 2.28; H6 1.52 1.09 2.38; Ir(s) 0.33 0.95 0.07"}, "run_times": ["a search for a fragment's poses with the learned potential PET-MAD (86 atoms): 220 s on 16 vCPUs (AMD EPYC).", "relaxations with a learned potential, and not DFT (86 atoms): 17 s on one shared H100.", "rev-vdW-DF2 relaxation of a slab, 5 runs (80 to 86 atoms): 58 to 644 s each on 16 vCPUs (AMD EPYC, Intel Xeon).", "rev-vdW-DF2 single point on a slab, with a search for lower electronic states, 3 runs (80 to 86 atoms): 29 to 641 s each on 16 vCPUs (AMD EPYC).", "r²SCAN+rVV10 single point on a slab, with a search for lower electronic states, 2 runs (80 to 86 atoms): 193 to 533 s each on 16 vCPUs (AMD EPYC, Intel Xeon).", "optB88-vdW single point on a slab, with a search for lower electronic states, 2 runs (80 to 86 atoms): 49 to 206 s each on 16 vCPUs (AMD EPYC, Intel Xeon).", "RPBE single point on a slab, with a search for lower electronic states, 2 runs (80 to 86 atoms): 56 to 69 s each on 16 vCPUs (AMD EPYC).", "rev-vdW-DF2 force constants of an adsorbate by finite differences in the DFT code (86 atoms): 770 s on 16 vCPUs (AMD EPYC)."]}